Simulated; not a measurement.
{"fragment": "CH3N", "formula": "CH3N", "face": "W(110)", "about": "Part of a network of reactions for the thermal atomic layer deposition of W on itself. The slab was cut from the crystal at rev-vdW-DF2's lattice (a = 3.172 Å), and is 6.7 Å thick, with its lowest 50% of atoms held. In rev-vdW-DF2's tests of this slab with Cl, CO and an adatom, a finer k-mesh than the energies' moved an energy of adsorption by up to 0.04 eV (2.1%), a wider cell (where the site was the same) by 0.010 eV (0.5%), and more held layers by 0.02 eV (0.8%), where the percentages are of those energies' mean size.", "method": "Plane-wave PAW DFT. rev-vdW-DF2 made the structures and vibrations, from starts that learned potentials proposed, and r²SCAN+rVV10, optB88-vdW and RPBE are single points on those structures. optB88-vdW is close kin to rev-vdW-DF2, so their agreement shows little, and RPBE has no dispersion, so it binds large fragments too weakly. A star marks what is adsorbed. Each fragment is alone in its cell on a clean face, where a film that grows is crowded and rough. Energies are electronic, with no zero-point energy unless they say so. The slab is W64, with its lowest 32 atoms held, in a cell of 1.14 nm² by 22.5 Å, with a dipole correction. Its k-mesh is 3×3 for structures and 3×3 for energies, which are extrapolated from a Gaussian smearing of 0.2 eV. Each energy had a search for lower electronic states. rev-vdW-DF2's also tested for a magnet, and the other methods have spin only where it found one. Free molecules and solids were relaxed in rev-vdW-DF2 too, in cells and meshes of their own, and each method has one cutoff for them and the slab. Atoms count as bonded within 1.22 times the sum of their covalent radii plus 0.1 Å, and hollows of different stacking aren't told apart. Wavenumbers are with the slab held still, so by the reduced mass the stretch of a bond to one of its atoms is too low, by up to about half where that atom is much the lighter.", "search": "The learned potential PET-MAD relaxed 40 starts, which were made by docking it at random sites. It then tried 16 changes to the lowest. Another learned potential relaxed 96 more starts. DFT relaxed 2 of the proposed structures.", "known_errors": ["Against 9 binding energies of H, O and small molecules on Ru, Rh and Ir, derived from measurements, the mean absolute error was 0.33 eV (29% of the mean size) in rev-vdW-DF2, 0.49 (43%) in r²SCAN+rVV10, 0.33 (29%) in optB88-vdW and 0.29 (25%) in RPBE. In rev-vdW-DF2, all of them were too strong. RPBE's error is mostly that of NH₃ and two alkanes, which it binds too weakly or not at all. In rev-vdW-DF2, 7 differences between them of over 0.2 eV (0.61 on average) were 25% off, and 100% had the right sign. So rev-vdW-DF2 missed our pass mark (0.2 eV and 25%, with differences under 50% off and 85% right in sign). Trends between faces are barely tested. No measured case had a halogen, a precursor or a large ligand, or was on Mo or a compound.", "A random 75 early fragments were searched again, about three times as hard and from another seed. In rev-vdW-DF2 that found a state over 0.1 eV lower (3% of a mean formation energy) in 6 of them, by at most 0.8 eV. The larger ones among them had had about 50 to 65 starts on PET-MAD, where later ones have 112."], "first_starts_that_became_something_else_on_PET-MAD": {"CN* + 3 H*": 1}, "formation_energy_eV": {"reaction": "CH4(g) + NH3(g) → CH3N* + 2 H2(g)", "rev-vdW-DF2": -0.83, "r²SCAN+rVV10": -0.83, "optB88-vdW": -0.86, "RPBE": -0.03, "range": "0.83 eV, 130% of their mean size (0.03 eV without RPBE)", "signs": "too near zero to tell"}, "in_rev-vdW-DF2": {"bonded": "N to 3 W", "bonds_to_the_slab_Å": {"N5–W(s)": [2.1, 2.11, 2.12]}, "own_bonds_Å": {"C1–H2": 1.1, "C1–H3": 1.1, "C1–H4": 1.1, "C1–N5": 1.47}, "bader_charge_e": -0.93, "bader_charges_e": {"C1": 0.32, "H2": 0.02, "H3": 0.02, "H4": 0.02, "N5": -1.3}, "work_function_eV": {"clean": 5.02, "with_it": 4.69}, "d_band_centre_of_the_bonded_atoms_when_clean_eV": 0.0, "largest_move_of_a_slab_atom_Å": 0.09, "wavenumbers_cm-1": "114 131 145 323 359 379 1037 1081 1082 1386 1425 1431 2910 2980 2981", "structure_Å": "C1 0.00 0.00 2.77; H2 0.83 -0.62 3.13; H3 -0.94 -0.41 3.17; H4 0.13 1.02 3.16; N5 -0.04 0.02 1.30; W(s) 1.40 0.95 0.05; W(s) -0.43 -1.64 0.05; W(s) -1.40 0.98 0.04"}, "run_times": ["a search for a fragment's poses with the learned potential PET-MAD (69 atoms): 150 s on 16 vCPUs (AMD EPYC).", "relaxations with a learned potential, and not DFT (69 atoms): 10 s on one shared H100.", "rev-vdW-DF2 relaxation of a slab, 3 runs (64 to 69 atoms): 78 to 375 s each on 16 vCPUs (AMD EPYC, Intel Xeon).", "rev-vdW-DF2 single point on a slab, with a search for lower electronic states, 3 runs (64 to 69 atoms): 35 to 337 s each on 16 vCPUs (AMD EPYC).", "r²SCAN+rVV10 single point on a slab, with a search for lower electronic states, 2 runs (64 to 69 atoms): 196 to 219 s each on 16 vCPUs (AMD EPYC, Intel Xeon).", "optB88-vdW single point on a slab, with a search for lower electronic states, 2 runs (64 to 69 atoms): 48 to 75 s each on 16 vCPUs (AMD EPYC).", "RPBE single point on a slab, with a search for lower electronic states, 2 runs (64 to 69 atoms): 36 to 76 s each on 16 vCPUs (AMD EPYC, Intel Xeon).", "rev-vdW-DF2 force constants of an adsorbate by finite differences in the DFT code (69 atoms): 759 s on 16 vCPUs (AMD EPYC)."]}